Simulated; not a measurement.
{"formula": "La2Ni3AuGe4", "space_group": "P-4m2", "property": "orbital make-up of the electronic states", "method": {"name": "r²SCAN, with Löwdin's projections of the states", "program": "our DFT code", "known_error": "In our tests on 61 crystals, our DFT code and VASP agreed within 0.05 eV on a centre and 1 point on a share nine times in ten, but another choice of orbitals often changes a share by 10 to 60% of itself, and typically moves a centre by 0.1 eV, or by 0.3 for an early metal's d and 0.7 for a metal's p."}, "notes": ["Our DFT code projects the states on free atoms' orbitals, made orthogonal by Löwdin's method, and our own script averages over energy, so counts and shares are approximate.", "A shell's centre is the mean energy of the middle 80% of its filled states, over all its element's atoms, and its marks are the means around their 10% and 90% points. Its count includes its share of the bonds, so a formally empty shell has one too.", "Energies are from the Fermi level, and states are counted down to −12 eV, or −17 for La 5d, Ge 4s and Ge 4p. A shell may have gaps between its marks, so its centre is a mean and needn't be a level. Weight in a distant band can pull a mark far out, and the centre too.", "Densities of states are of both spins, and are converged to about 5%, except beside narrow peaks and in dips. Those at the Fermi level are averaged over about 0.1 eV, so beside a steep edge they take in its tail.", "The rest of the states lies in shells that aren't named, such as most elements' outer s, or in no orbital, as between the atoms. Most metals' empty p shells aren't projected on, so their neighbours' counts and shares take in part of that weight.", "The d shell of La is wide enough to take in part of the neighbours' states, so its weight in the filled states and at the Fermi level can be too high.", "The f shell of La is empty in the free atom, so its count is mixed in from other states, and its weight in the filled states and at the Fermi level depends much on the projection.", "These states are calculated without spin–orbit coupling, which would split Au 5d."], "structure": {"cell": {"a": 4.254, "c": 9.906}, "sites": [["La", "2g", 0, 0.5, 0.257], ["Ni", "1a", 0, 0, 0], ["Ni", "2g", 0, 0.5, 0.6148], ["Au", "1b", 0.5, 0.5, 0], ["Ge", "1c", 0.5, 0.5, 0.5], ["Ge", "1d", 0, 0, 0.5], ["Ge", "2g", 0, 0.5, 0.8563]], "relaxed_in": "r²SCAN", "starting_structure": "a calculated one from the Alexandria database"}, "values": {"filled_shells": {"La 5d": {"electrons_per_atom": 2.3, "centre_eV": -2.78, "lower_mark_eV": -8.4, "upper_mark_eV": -0.4}, "La 4f": {"electrons_per_atom": 0.2, "centre_eV": -1.91, "lower_mark_eV": -5.7, "upper_mark_eV": -0.2}, "Ni 3d": {"electrons_per_atom": 8.9, "centre_eV": -1.9, "lower_mark_eV": -3.2, "upper_mark_eV": -0.8}, "Au 5d": {"electrons_per_atom": 9.5, "centre_eV": -5.35, "lower_mark_eV": -6.4, "upper_mark_eV": -3.4}, "Ge 4s": {"electrons_per_atom": 1.4, "centre_eV": -8.83, "lower_mark_eV": -10.5, "upper_mark_eV": -3.9}, "Ge 4p": {"electrons_per_atom": 3.0, "centre_eV": -3.19, "lower_mark_eV": -6.9, "upper_mark_eV": -0.7}}, "states_at_the_fermi_level_per_eV_per_atom": 0.51, "mean_states_per_eV_per_atom_in_ranges_from_the_fermi_level": {"−1.5 to 0 eV": 0.9, "−0.3 to 0 eV": 0.6, "0 to 0.3 eV": 0.45, "0 to 1.5 eV": 0.35}, "shares_at_the_fermi_level_percent": {"Ni 3d": 36, "Ge 4p": 27, "La 5d": 22, "Ge 4s": 3, "La 4f": 3, "Au 5d": 3, "the rest": 6}, "states_at_the_fermi_level_per_eV_per_atom_of_its_element": {"La 5d": 0.57, "La 4f": 0.087, "Ni 3d": 0.61, "Au 5d": 0.14, "Ge 4s": 0.045, "Ge 4p": 0.34}}, "ground_state": {"method": "r²SCAN", "program": "our DFT code", "energy_above_hull_meV_per_atom": 20, "magnetic_order": "none"}, "notes_on_the_results": {"notes": ["Within 1.5 eV of the Fermi level the density of states, per eV and atom and averaged over about 0.1 eV, is highest (1.34) at −1.45 eV. Within 1.5 eV of the Fermi level it is lowest (0.24) at +1.30 eV."]}, "run_times": {"this_property": ["Our DFT code, r²SCAN single point with density of states (10 atoms, 256 k-points, 1,792-point k-mesh for the density of states): 39 s on 16 vCPUs (AMD EPYC)."]}}